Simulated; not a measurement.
{"formula": "CdZnTe2", "space_group": "P3m1", "property": "point defect", "of": {"defect": "Te on Cd's site"}, "method": {"name": "r²SCAN+rVV10 supercell at one k-point, searched from several starting structures in PBEsol, corrected for its size, and set against HSE06's band edges", "program": "VASP 6.6.1, with our DFT code for the band edges and the permittivity, and pydefect 0.10.1 for the correction"}, "notes": ["Charges from +4 to −2 were calculated, in a supercell of 48 atoms whose images lie 11.5 Å apart. There, at one mean-value k-point, away from Γ, VASP relaxed 29 defect structures with PBEsol, and then, with r²SCAN+rVV10, the best at each charge that the defect held. A relaxation stops, often at its first step in the second functional, once it is predicted to gain under 4 meV more in the first or 8 meV in the second, and that gain is counted. One that runs out of steps may have up to 50 meV left. The size correction (after Kumagai and Oba) uses a static permittivity of 10.1 to 10.5 by axis.", "The remaining notes are on the crystal's structure and ground state.", "The gap in r²SCAN+rVV10 is typically 20 to 30% too narrow, by our tests.", "With spin–orbit coupling a gap in r²SCAN+rVV10 is usually too narrow, so it needn't be nearer the real one than the gap without."], "caution": "Some of these results are doubtful; see the notes after them.", "structure": {"cell": {"a": 4.434, "c": 7.355}, "sites": [["Cd", "1a", 0, 0, 0], ["Zn", "1b", "1/3", "2/3", 0.4924], ["Te", "1a", 0, 0, 0.3819], ["Te", "1b", "1/3", "2/3", 0.8508]], "relaxed_in": "r²SCAN+rVV10", "starting_structure": "a calculated one from the Alexandria database"}, "values": {"host_band_gap_eV": 1.69, "stable_charges": [2, 1, 0, -2], "further_charges_may_be_stable": true, "transition_levels": [{"charges": "+2/+1", "above_valence_band_eV": 0.1, "below_conduction_band_eV": 1.59}, {"charges": "+1/0", "above_valence_band_eV": 0.45, "below_conduction_band_eV": 1.24}, {"charges": "0/-2", "above_valence_band_eV": 1.14, "below_conduction_band_eV": 0.55}], "formation_energy_with_fermi_level_at_valence_band_top_eV": {"+2": 1.01, "+1": 1.11, "0": 1.55, "-1": 2.76, "-2": 3.84}, "formation_energy_with_fermi_level_in_mid_gap_eV": 1.55, "growth_for_these_energies": {"favours_the_defect": "most", "chemical_potentials_from_elements_at_0_K_eV": {"Te": 0.0, "Cd": -1.03}, "in_equilibrium_with": ["the phases into which the crystal would decompose, in its place", "elemental Te", "solid CdTe from the Materials Project"]}, "opposite_growth": {"chemical_potentials_from_elements_at_0_K_eV": {"Te": -1.03, "Cd": 0.0}, "in_equilibrium_with": ["the phases into which the crystal would decompose, in its place", "elemental Cd", "solid CdTe from the Materials Project"], "adds_to_formation_energy_eV": 2.07}, "unpaired_electrons": {"+2": 0, "+1": 1, "0": 0, "-2": 0}, "capture_of_a_carrier": {"charge_before": -2, "captures": "hole", "zero_phonon_line_eV": 1.08, "relaxation_energy_eV": 0.3, "mean_phonon_energy_meV": 12, "huang_rhys_factor": 25.7, "classical_barrier_to_nonradiative_capture_eV": 0.5, "emission_peak_if_radiative_eV": 0.78, "emission_width_at_300_K_eV": 0.3}}, "ground_state": {"method": "r²SCAN+rVV10", "program": "our DFT code", "energy_above_hull_meV_per_atom": 25, "magnetic_order": "none"}, "notes_on_the_results": {"notes": ["Aligned by the mean electrostatic potential, HSE06's valence-band top lies 0.23 eV below r²SCAN+rVV10's, and its conduction-band bottom 0.22 eV above r²SCAN+rVV10's, whose gap is 1.24 eV with the supercell's settings. These values leave out spin–orbit coupling, which narrows the ground state's gap by 0.27 eV. Unless it is said below, a deep level stays put while those edges move, so its depth changes by that edge's shift.", "The level (0/−2) takes more than one electron at once, but there the charge −1 lies 0.06 eV higher, so near that a negative U isn't shown.", "At a charge of +2, it has 4 Te at 2.87 to 3.10 Å, where Cd had 4 Te at 2.79 Å. At a charge of +1, with one unpaired electron and 82% of the atoms' spin on two Te, it has 4 Te at 2.87 to 3.28 Å, where Cd had 4 Te at 2.79 Å, and lies 0.7 Å off the site. At a charge of 0, it has 3 Te at 2.89 to 2.96 Å, where Cd had 4 Te at 2.79 Å (of which 1 Te is now 3.56 Å away), and lies 1.0 Å off the site. At a charge of −2, it has 1 Zn at 2.60 Å and 2 Te at 2.73 to 3.15 Å, where Cd had 4 Te at 2.79 Å (of which 2 Te are now 3.79 Å away), and lies 1.8 Å off the site, and one Te atom has moved 1.2 Å away from the defect's site.", "These energies put the crystal 25 meV per atom above its competing phases of other formulas, which is within the functional's error, so it is taken as level with them, which narrows the chemical potentials' range or fixes them.", "At a charge of −2 the defect can capture a hole from the valence-band top, which frees 1.08 eV. The atoms then move, by 7.3 amu^½ Å in mass-weighted distance, and give 0.30 eV to phonons, so the emission peaks at 0.78 eV. Of that relaxation, 0.05 eV is the correction for the cell's size, mostly for the ions' polarisation beyond it. The motion and its forces are only those within the cell. By the forces that set off that motion, the phonons' mean energy is 12 meV, and so the Huang–Rhys factor is 26. That makes the band 0.14 eV wide at half its height in the cold, and 0.30 eV at 300 K. The two states' parabolas cross 0.50 eV up, which is the classical barrier to capture without light. Any error in HSE06's gap passes into these energies. This capture is at the level (−1/−2), 1.08 eV above the valence-band top and 0.61 eV below the conduction-band bottom. That isn't among the levels above, since the state at a charge of −1 misses being stable by 0.06 eV where it comes nearest. In that state, with one unpaired electron and 74% of the atoms' spin on three Te, it has 1 Zn at 2.66 Å and 2 Te at 2.70 to 3.07 Å, where Cd had 4 Te at 2.79 Å (of which 2 Te are now 3.73 to 4.07 Å away), and lies 2.0 Å off the site, and one Te atom has moved 1.0 Å away from the defect's site. Stiff modes rule the phonons' mean energy, so the Huang–Rhys factor is a lower bound. In our tests in GaN, this method's emission peaks were 0.15 to 0.9 eV too low.", "That near the valence-band top, and at so high a charge, (+2/+1) may not lie in the gap at all, given the error of the correction for the cell's size.", "The level (+2/+1) lies inside r²SCAN's own valence band, and would leave the gap if it moved with that edge to HSE06's. Only the nearest neighbours are listed, so longer bonds may be left out.", "The remaining notes are on the crystal's structure and ground state.", "Another structure of this formula, one from the Materials Project in space group I-42d, lies 22 meV per atom below the crystal."], "on_the_method": {"known_error": "This sort of defect wasn't checked systematically, but donors' levels deeper than 0.1 eV were 0.4 eV from measured ones on average, and anion vacancies' 0.6 eV; formation energies were 0.5 eV off for Schottky and Frenkel pairs, nearly all in halides, and a like calculation of neutral oxygen vacancies was 0.8 eV off."}}, "run_times": {"this_property": ["Our DFT code, r²SCAN single point, 2 runs (4 atoms): 3 s (75 k-points) and 6 s (375 k-points) on 4 vCPUs (AMD EPYC).", "Our DFT code, r²SCAN single point with band energies, 2 runs (4 atoms, 75 k-points): 4 s (bands at 7 k-points) and 7 s (bands at 68 k-points) on 4 vCPUs (AMD EPYC).", "Our DFT code, HSE06 single point (4 atoms, 144 k-points): 20 s on 16 vCPUs (AMD EPYC).", "Our DFT code, r²SCAN single point with band energies (4 atoms, 196 k-points, bands at 4 k-points): 6 s on 4 vCPUs (AMD EPYC).", "Our DFT code, r²SCAN DFPT Γ-point phonons, permittivity and Born charges with their ground state (4 atoms, 240 k-points, 756-point k-mesh for the density and further k-points of its own for the field's response): 38 s on 16 vCPUs (AMD EPYC).", "pydefect, finite-size charge corrections, 29 runs: 2 to 3 s each on 4 vCPUs (AMD EPYC), summing to 65 s.", "Its runs, timed or not, include those on the perfect crystal, and any on an element, but not those behind its hull of competing phases."]}}